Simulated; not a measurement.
{"formula": "Au3Sn2Bi2", "space_group": "C2/m", "property": "optical response and colour of a metal", "method": {"name": "r²SCAN+rVV10", "program": "dft", "known_error": "In our tests on 21 metals, its reflectance near 633 nm missed the measured one by 4 percentage points in the median, but by 19 to 28 in copper, TiN and AuAl₂, and in an earlier test by 38 in VN."}, "notes": ["The spectrum is that of independent particles, without local fields or spin–orbit coupling. The free electrons' damping isn't calculated, but taken as 0.1 eV. The transitions between bands are smeared by 0.1 eV, and their lifetimes, which would smooth peaks and dips, are left out.", "A reflectance is a flat surface's at normal incidence, and the colour is that of its mirror reflection in daylight. They and ε are means over polarisations. The film is free-standing and has that mean ε, and the sunlight is AM1.5G. The sphere is far smaller than the wavelength, and a value for a range is a mean over photon energy.", "r²SCAN+rVV10 puts the filled d bands of Au too high, so any transitions from them begin too low, in a true metal by some tenths of an eV.", "The lowest plasmon is taken as the first energy at which ε₁ rises through zero with an ε₂ under 2, or under 5 if that zero is sharp. The strongest peak of energy loss can lie far higher. Over 8 eV ε₁ often grazes zero, so the plasmon can be many eV wide, and another zero could have counted. Its energy hasn't been tested against measurement."], "structure": {"cell": {"a": 12.854, "b": 4.321, "c": 7.494, "beta": 121.02}, "sites": [["Au", "2a", 0, 0, 0], ["Au", "4i", 0.2603, 0, 0.2588], ["Sn", "4i", 0.3649, 0, 0.0194], ["Bi", "4i", 0.1178, 0, 0.4722]], "relaxed_in": "r²SCAN+rVV10", "starting_structure": "a calculated one from the Alexandria database"}, "values": {"unscreened_plasma_energy_of_free_electrons_eV": 5.65, "least_unscreened_plasma_energy_over_polarisations_eV": 4.47, "polarisation_of_plasmon_and_onset": "in the direction in which the crystal conducts best", "lowest_plasmon_eV": 10.78, "interband_onset_eV": null, "reflectance_percent": {"450 nm": 73, "550 nm": 76, "633 nm": 74, "650 nm": 74}, "permittivity_at_633_nm": {"ε1": -19, "ε2": 26}, "interband_ε2": {"0.5 eV": 99, "0.75 eV": 91, "1 eV": 64, "1.25 eV": 46, "1.5 eV": 35, "2 eV": 25, "3 eV": 8.6, "5 eV": 4.4}, "plasmonic_quality_−ε1/ε2_at_633_nm": 0.75, "colour_CIELAB": {"L*": 89, "a*": -1, "b*": 2, "C*": 2}, "sunlight_absorbed_by_an_opaque_piece_percent": 25, "daylight_through_a_10_nm_film_percent": 17, "width_of_hyperbolic_range_eV": 0.0, "absorption_of_a_small_sphere_in_water_um2_per_um3": {"400 to 700 nm": 12, "700 to 1350 nm": 2.6}, "mean_interband_ε2_from_800_to_2500_nm": 65}, "ground_state": {"method": "r²SCAN+rVV10", "program": "dft", "energy_above_hull_meV_per_atom": 24, "magnetic_order": "none"}, "notes_on_the_results": {"notes": ["The free electrons' plasma energy is 5.65 eV (6.3 at 11° from c, 6.1 along b and 4.5 at 42° from a). The plasmon is given for light polarised in the direction in which the crystal conducts best. With the transitions between bands, the lowest plasmon lies at 10.78 eV, where that polarisation's ε₁ rises through zero and ε₂, with the free electrons' part, is 1.4.", "For light polarised in the direction in which the crystal conducts best, the ε₂ of the transitions between bands is already over 1 at 0.3 eV, the lowest energy that is looked at, so no onset is given. A clear window, in which it stays under 1 just above the plasmon, is looked for only where the plasmon lies under 5 eV.", "At 633 nm, depending on the polarisation, the reflectance runs from 70 to 78%, a contrast of 8 points.", "The absorption of a small sphere of it in water has no strong, clear peak between 0.5 and 5 eV, but rises to 118 μm² per μm³ by 5 eV. The sphere's plasmon needs ε₁ near −3.5 and a small ε₂.", "The remaining notes are on the crystal's structure and ground state.", "Spin–orbit coupling takes the ground state's density of states at the Fermi level from 0.35 to 0.27 per eV per atom."]}, "run_times": {"this_property": ["r²SCAN+rVV10 single point with independent-particle optics (7 atoms, 360 k-points, 109 bands, k·p interpolation between the k-points): 50 s on 16 vCPUs (AMD EPYC)."]}}